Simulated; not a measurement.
{"formula": "Ca3NiAl3Sn2", "space_group": "P-62m", "property": "Mössbauer parameters", "of": {"nucleus": "119Sn"}, "method": {"name": "r²SCAN", "program": "dft", "known_error": "In our tests its isomer shifts missed 27 measured ones by 0.12 mm/s on average, and its splittings were typically a quarter off, and too large for tin(II)."}, "notes": ["The parameters are for atoms at rest. Velocities are for the γ ray of 23.87 keV. The splitting has the sign of eQVzz, for the excited level's tabulated quadrupole moment Q of −132 mb (Stone, IAEA, INDC(NDS)-0833, 2021).", "The isomer shift is against CaSnO₃ or SnO₂, from the density at the nucleus by a straight line that is fitted to the measured shifts of 27 sites. How well it ranks similar crystals hasn't been tested.", "Spin–orbit coupling is left out, which can move the gradients at and beside Sn. In our tests it moved some heavy elements' by next to nothing, and Bi's in Bi₂Se₃ by over half."], "values": {"sites": {"Sn": {"isomer_shift_mm_per_s": 1.95, "quadrupole_splitting_mm_per_s": 1.93, "Vzz_1e21_V_per_m2": -23.3, "asymmetry": 0, "Vzz_axis": "along c"}}}, "structure": {"cell": {"a": 7.217, "c": 4.429}, "sites": [["Ca", "3f", 0.4014, 0, 0], ["Ni", "1a", 0, 0, 0], ["Al", "3g", 0.7823, 0, 0.5], ["Sn", "2d", "1/3", "2/3", 0.5]], "relaxed_in": "r²SCAN", "starting_structure": "a guess, made by putting other elements into a known structure and scaling its cell"}, "ground_state": {"method": "r²SCAN", "program": "dft", "energy_above_hull_meV_per_atom": 131, "magnetic_order": "none"}, "notes_on_the_results": {"notes": ["By Löwdin's projections, Sn's valence shell holds 1.32 s and 3.13 p electrons, of which the p orbital along the axis of Vzz holds 1.27 electrons, and the two across it 0.93 each on average. These counts move charge from anions to cations, so they compare only between sites with like neighbours, and to about 0.03 electron. In our tests such counts followed large changes of a gradient, but not always those of about 10%. In a few test crystals an s electron was worth about +3.6 mm/s of shift, and a p electron −0.4."]}, "run_times": {"this_property": ["r²SCAN single point with electric field gradients (9 atoms, 2,736 k-points): 20 s on 16 vCPUs (AMD EPYC).", "r²SCAN single point with electric field gradients (9 atoms, 1,134 k-points): 31 s on 4 vCPUs (AMD EPYC).", "r²SCAN single point (9 atoms, 539 k-points): 27 s on 4 vCPUs (AMD EPYC).", "Together these used 9.2 vCPU-minutes."]}}